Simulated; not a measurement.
{"material": "amorphous Hf₄₀Si₃₄Al₂₆ oxynitride with 50% N", "nominal_atomic_percent": {"Al": 10.42, "Hf": 16.03, "N": 29.97, "O": 29.97, "Si": 13.62}, "how_its_cells_were_made": "The learned potential PET-MAD-S 1.6 cooled 6 melts of about 101 atoms (starting temperature 4200 to 4500 K) at 93 to 99 K/ps, with its pressure corrected to DFT's, to 45% of their starting temperature, and then to 300 K in a few ps. VASP, in r²SCAN+rVV10 without spin, then relaxed each glass's atoms and volume at 0 K. Springs kept the hot anions from pairing. So fast a quench leaves more disorder than a real glass has, and the composition may really crystallise or unmix.", "cells": 6, "density": {"method": "The volume that VASP's r²SCAN+rVV10 gave after the learned potential's quench.", "known_error": "It was 4% from the measured density (root mean square) in 45 oxide glasses and dense films.", "g_per_cm3": 6.18}, "thermal_conductivity": {"method": "Calculated by the harmonic theory of Allen and Feldman, in r²SCAN+rVV10 without spin, by our plane-wave PAW DFT code. That relaxed each cell's atoms again at its volume, to 0.003 eV/Å, and found its force constants by perturbation theory, at 500 eV and Γ. They were interpolated to 4×4×4 wavevectors, with the long-ranged forces of the Born charges. A mode's diffusivity sums its couplings to the others by the heat flux, and we gave that sum's delta function a Gaussian's standard deviation of 1.4 to 1.5 meV, which is four spacings of the lower half of the modes. The modes have Bose–Einstein statistics, and the structure is frozen at every temperature. Anharmonicity, the long free paths of sound waves, any electrons' heat and a film's interfaces are left out.", "known_error": "It usually reads low, and it failed its check on films. For about 55 bulk oxide glasses at room temperature, it gave a median 0.8 of the measured value, and 0.65 to 1.1 for eight in ten. About a quarter of those were measured as diffusivities, which we multiplied by our own heat capacities. For 19 oxide and nitride films the median was 0.8 too, but that range was 0.5 to 1.6, and it predicted the changes between one laboratory's films no better than assuming none. In–Zn and In–Ga–Zn oxides read 0.45 to 0.75, and no oxide of Hf or Zr could be checked. Other temperatures are nearly unchecked, and the cold values can be much lower still, as Si₃N₄'s was at 100 K.", "numerical_tests": "In tests on three to fourteen oxide cells each, other k-points, a higher cutoff or HSE06 moved the value at 300 K by under 2%. Twice the atoms moved Al₂O₃'s by 2%, and SiO₂'s by −1 ± 8%. VASP's force constants, with our own sum, agreed within 3% in two cells.", "at_300_k_w_per_m_k": 0.763, "its_standard_error_over_the_cells": 0.02, "by_cell_at_300_k_w_per_m_k": {"1": 0.756, "2": 0.799, "3": 0.812, "4": 0.716, "5": 0.671, "6": 0.822}, "thermal_diffusivity_at_300_k_mm2_per_s": 0.332, "by_temperature_w_per_m_k": {"100 K": 0.321, "150 K": 0.474, "200 K": 0.597, "250 K": 0.691, "300 K": 0.763, "400 K": 0.859, "500 K": 0.917, "600 K": 0.953}}, "minimum_thermal_conductivity": {"method": "Cahill and Pohl's formula, for comparison, with the speeds of sound from Voigt's averages of VASP's r²SCAN+rVV10 elastic constants. For those a learned potential proposed how the ions follow a strain.", "known_error": "For about 75 oxides and nitrides, the value at 300 K was a median 1.0 times the measured one, and 0.7 to 1.6 for eight in ten. Such cells' Young's moduli average about a fifth under the measured ones, so the speeds are probably a tenth low.", "longitudinal_and_transverse_speeds_km_per_s": [5.94, 3.22], "at_300_k_w_per_m_k": 1.1, "at_high_temperature_w_per_m_k": 1.3}, "thermodynamics": {"method": "Our harmonic sums over the same r²SCAN+rVV10 modes of our DFT code, at constant volume.", "known_error": "They weren't checked against measurements. They leave out anharmonicity, expansion, the glass transition and the configurational entropy.", "heat_capacity_j_per_g_k": {"100 K": 0.132, "150 K": 0.208, "200 K": 0.274, "250 K": 0.328, "300 K": 0.371, "400 K": 0.432, "500 K": 0.47, "600 K": 0.494}, "vibrational_entropy_at_300_k_j_per_k_and_mole_of_atoms": 15.6, "zero_point_energy_mev_per_atom": 87.8}, "vibrations": {"method": "Our sums over the same harmonic r²SCAN+rVV10 modes and Allen–Feldman diffusivities of our DFT code, with the cells pooled. A participation ratio is 1 where all atoms share a mode's energy equally.", "known_error": "They weren't checked against measurements. In four cells of various glasses, VASP's wavenumbers agreed within about 5 cm⁻¹ (root mean square). So small a cell describes the lowest band poorly, and overstates a localised mode's participation ratio.", "columns": ["per cent of the modes", "their mean diffusivity in mm²/s", "per cent of the conductivity at 300 K", "their mean participation ratio at Γ", "per cent of the infrared intensity at Γ, by the Born charges of every cell"], "by_wavenumber_per_cm": {"0 to 100": [6.4, 0.557, 16.1, 0.14, 0.6], "100 to 200": [13.4, 0.332, 19.4, 0.23, 3.0], "200 to 300": [13.0, 0.355, 18.6, 0.4, 6.3], "300 to 400": [12.9, 0.343, 16.1, 0.38, 8.5], "400 to 500": [11.9, 0.307, 11.5, 0.36, 11.5], "500 to 600": [10.8, 0.275, 7.9, 0.34, 14.8], "600 to 700": [8.4, 0.24, 4.4, 0.26, 13.1], "700 to 800": [7.4, 0.211, 2.7, 0.2, 13.0], "800 to 900": [6.7, 0.192, 1.7, 0.16, 13.2], "900 to 1000": [5.7, 0.202, 1.2, 0.14, 10.0], "1000 to 1100": [2.9, 0.179, 0.4, 0.07, 4.9], "1100 to 1200": [0.6, 0.102, 0.0, 0.02, 1.0]}}, "dielectric_response": {"method": "Perturbation theory in r²SCAN+rVV10 by our DFT code, on a shifted 2×2×2 mesh, with the ions' part from the harmonic modes at Γ. One soft mode can dominate that part in a cell, so these are medians over every cell.", "known_error": "These weren't themselves checked against measurements. In 356 oxide cells both constants were a median 2% above those of a method in VASP, whose static constant erred by about 25% against measured oxides. That one was 1.6 to 1.8 times too high for five of nine films with much La or Zr, and only 0.4 to 0.6 of the four highest measured constants, those of Nb₂O₅, SrTa₂O₆, LaLuO₃ and a bismuth borate.", "electronic_dielectric_constant": 4.46, "static_dielectric_constant": 14.9, "mean_born_charges_e": {"Al": 2.87, "Hf": 4.59, "N": -2.69, "O": -2.29, "Si": 3.34}}, "run_times": ["r²SCAN+rVV10 relaxation, perturbation theory with a field and Allen–Feldman sums in our DFT code, 6 runs (97 to 105 atoms): 437 to 705 s each on 16 vCPUs (AMD EPYC)."]}